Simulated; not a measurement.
{"formula": "Sc6Rh2Au", "space_group": "Immm", "property": "electric field gradients and quadrupole couplings", "method": {"name": "r²SCAN", "program": "dft", "known_error": "These runs use's own PAW data, which differ from the ground state's."}, "notes": ["The gradients are for atoms at rest. Vzz is the tensor's principal value of largest size. A coupling is the size of eQVzz/h, for the isotope's tabulated quadrupole moment Q (Stone, IAEA, INDC(NDS)-0833, 2021). A site's number counts its element's sites in the structure's order.", "Spin–orbit coupling is left out, which can move the gradients at and beside Au. In our tests it moved some heavy elements' by next to nothing, and Bi's in Bi₂Se₃ by over half."], "caution": "Some of these results are doubtful; see the notes after them.", "values": {"sites": {"Sc1": {"Vzz_1e21_V_per_m2": -2.11, "asymmetry": 0.42, "isotope": "45Sc", "quadrupole_coupling_size_MHz": 11.2, "highest_NQR_line_MHz": 2.36}, "Sc2": {"Vzz_1e21_V_per_m2": 3.41, "asymmetry": 0.66, "isotope": "45Sc", "quadrupole_coupling_size_MHz": 18.1, "highest_NQR_line_MHz": 3.71}, "Sc3": {"Vzz_1e21_V_per_m2": -3.23, "asymmetry": 0.2, "isotope": "45Sc", "quadrupole_coupling_size_MHz": 17.2, "highest_NQR_line_MHz": 3.67}, "Rh1": {"Vzz_1e21_V_per_m2": 13.2, "asymmetry": 0.2}, "Rh2": {"Vzz_1e21_V_per_m2": 4.17, "asymmetry": 0.11}, "Au1": {"Vzz_1e21_V_per_m2": -9.44, "asymmetry": 0.86, "Vzz_axis": "along a (towards a neighbouring Rh)", "isotope": "197Au", "quadrupole_coupling_size_MHz": 125, "highest_NQR_line_MHz": 69.7}, "Au2": {"Vzz_1e21_V_per_m2": 13.3, "asymmetry": 0.83, "Vzz_axis": "along a", "isotope": "197Au", "quadrupole_coupling_size_MHz": 175, "highest_NQR_line_MHz": 97.2}}}, "structure": {"cell": {"a": 8.727, "b": 8.784, "c": 9.547}, "sites": [["Sc", "8l", 0, 0.2014, 0.1686], ["Sc", "8m", 0.3041, 0, 0.2434], ["Sc", "8n", 0.3185, 0.2813, 0], ["Rh", "4e", 0.1648, 0, 0], ["Rh", "4i", 0, 0, 0.3628], ["Au", "2b", 0, 0.5, 0.5], ["Au", "2d", 0.5, 0, 0.5]], "relaxed_in": "r²SCAN", "starting_structure": "a calculated one from the Alexandria database"}, "ground_state": {"method": "r²SCAN", "program": "dft", "energy_above_hull_meV_per_atom": 51, "magnetic_order": "none"}, "notes_on_the_results": {"notes": ["By Löwdin's projections in the DFT code, Au1's d orbitals hold 9.53 electrons, and dxy + dx²−y² − (dxz + dyz)/2 − dz² is +0.04, with z along the axis of Vzz; Au2's d orbitals hold 9.55 electrons, and dxy + dx²−y² − (dxz + dyz)/2 − dz² is −0.02, with z along the axis of Vzz. These counts move charge from anions to cations, so they compare only between sites with like neighbours, and to about 0.03 electron. A positive imbalance makes Vzz more positive, but uneven p orbitals, which aren't counted, often outweigh it.", "The gradient at Au1 and Au2 is less sure than the known error says. Those of linear gold(I) were 11 to 38% too small, and those of square-planar gold(III) up to 1.9 mm/s off, most of all where the measured one is near zero.", "At Sc1, Sc2, Sc3, Rh1 and Rh2, a coarser mesh of k-points may change the gradient by up to a quarter, or by 0.04 × 10²¹ V/m² where it is small.", "Where the asymmetry is near 1, Vzz's sign and axis say little."]}, "run_times": {"this_property": ["r²SCAN single point with electric field gradients (18 atoms, 8×8×8 k-mesh): 3.4 min on 4 vCPUs (Intel Xeon).", "r²SCAN single point with electric field gradients on a coarser k-mesh as a check (18 atoms, 256 k-points): 74 s on 4 vCPUs (Intel Xeon).", "r²SCAN single point (18 atoms, 256 k-points): 20 s on 16 vCPUs (AMD EPYC).", "Together these used 24 vCPU-minutes."]}}